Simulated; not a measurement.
{"formula": "LaCo3Si7", "space_group": "R-3c", "property": "electric field gradients and quadrupole couplings", "method": {"name": "r²SCAN", "program": "dft", "known_error": "In our tests on 74 crystals, 83 quadrupole couplings of various elements lay typically 10% from the measured ones, and within 25% four times in five, though small ones can be far off."}, "notes": ["The gradients are for atoms at rest. Vzz is the tensor's principal value of largest size. A coupling is the size of eQVzz/h, for the isotope's tabulated quadrupole moment Q (Stone, IAEA, INDC(NDS)-0833, 2021). A site's number counts its element's sites in the structure's order.", "The remaining notes are on the crystal's structure and ground state.", "r²SCAN puts the magnetic metals Cr, Fe and Co too low in energy beside many of their compounds, so one that has been made can seem unstable, most of all where that element is among its competing phases."], "caution": "Some of these results are doubtful; see the notes after them.", "structure": {"cell": {"a": 7.424, "c": 19.242}, "sites": [["La", "6b", 0, 0, 0], ["Co", "18e", 0.3165, 0, 0.25], ["Si", "6a", 0, 0, 0.25], ["Si", "36f", 0.0095, 0.2052, 0.138]], "relaxed_in": "r²SCAN", "starting_structure": "a guess, made by putting other elements into a known structure and scaling its cell"}, "values": {"sites": {"La": {"Vzz_1e21_V_per_m2": 8.37, "asymmetry": 0.0, "isotope": "139La", "quadrupole_coupling_size_MHz": 41.7, "highest_NQR_line_MHz": 8.93}, "Co": {"Vzz_1e21_V_per_m2": -6.55, "asymmetry": 0.55, "Vzz_axis": "at 48° to its shortest bond (to Si)", "isotope": "59Co", "quadrupole_coupling_size_MHz": 66.5, "highest_NQR_line_MHz": 13.8}, "Si1": {"Vzz_1e21_V_per_m2": 3.22, "asymmetry": 0.0}, "Si2": {"Vzz_1e21_V_per_m2": 4.33, "asymmetry": 0.96}}}, "ground_state": {"method": "r²SCAN", "program": "dft", "energy_above_hull_meV_per_atom": 133, "magnetic_order": "none"}, "notes_on_the_results": {"notes": ["By Löwdin's projections, Co's d orbitals hold 8.02 electrons, and dxy + dx²−y² − (dxz + dyz)/2 − dz² is −0.22, with z along the axis of Vzz. These counts move charge from anions to cations, so they compare only between sites with like neighbours, and to about 0.03 electron. A positive imbalance makes Vzz more positive, but uneven p orbitals, which aren't counted, often outweigh it.", "At La, Si1 and Si2, a coarser mesh of k-points may change the gradient by up to a quarter, or by 0.04 × 10²¹ V/m² where it is small.", "Where the asymmetry is near 1, Vzz's sign and axis say little."]}, "run_times": {"this_property": ["r²SCAN single point with electric field gradients, 2 runs (22 atoms): 8 s (7×7×7 k-mesh) and 21 s (9×9×9 k-mesh) on 16 vCPUs.", "r²SCAN single point (22 atoms, 7×7×7 k-mesh): 16 s on 16 vCPUs (AMD EPYC).", "Together these used 12 vCPU-minutes."]}}